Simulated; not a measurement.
{"property": "core-level binding energies and their shifts (XPS)", "surface": "bare β-Si₃N₄(0001)", "species": "AlCl3 (aluminium trichloride), after a reaction on the surface. It is split into Al (bonded to the surface's N) and 3 × Cl (bonded to the surface's Si). Within the adsorbate 3 Al–Cl bonds opened.", "structure_from": "r²SCAN+rVV10 in our DFT code relaxed it, after a search with a learned potential. That search was for the whole adsorbate and met this product on the way, so other products may lie lower, and the barrier to it wasn't calculated. In that functional it lies at -5.77 eV from the clean slab and the free adsorbate.", "series": ["Core levels of the products of the adsorption of the methylaluminium chlorides on bare β-Si₃N₄(0001), changing the number of Cl", "Core levels of the products of the adsorption of compounds of Al on bare β-Si₃N₄(0001), changing the ligands", "Core levels of the products of the adsorption of AlCl3 on β-Si₃N₄(0001), changing how the surface is ended"], "slab": "The slab was cut from the bulk crystal, with five atomic planes. Its lowest layers are held at the bulk's places, and their cut bonds are capped with H. Its top was annealed with the learned potential PET-MAD-S 1.6, and r²SCAN+rVV10 then chose among several forms. Here its cell has 45 Si, 60 N, 18 H, Al and 3 Cl in all, on 1.50 nm², which makes 0.67 of the added species per nm². This is the cleaved face, whose threefold Si and twofold N atoms have states in the gap. The crystal's own narrow channels run straight through the slab, to its held back. The clean face is metastable, as a rearranged form of a slab of 123 atoms lies about 1.5 eV lower in r²SCAN+rVV10.", "definition": "A binding energy is the energy that takes one electron out of that atom's core shell, with the other electrons relaxed and the nuclei held, as in the main line of an X-ray photoelectron spectrum (XPS). It counts from the clean face's vacuum level, with the substrate's own lines held where they are on the clean face, as spectra are aligned in practice. A measured spectrum counts from the sample's Fermi level, and so lies several eV lower, so it's the distances between the lines here, the substrate's included, that compare with one. A shift is this line less the other, so that a positive one is a higher binding energy. Its initial-state part is the change in the depth of the shell's Kohn–Sham level without a hole, and its final-state part is the rest, which is negative where the hole is better screened. Satellites, multiplets and vibrations are left out.", "method": "Plane-wave PAW DFT in VASP 6.6.1, in r²SCAN, HSE06 and PBEsol, all on that one structure, with a cutoff of 450 eV, real-space projectors, Gaussian smearing of 0.05 eV, the Γ point, and the Coulomb kernel cut off across the vacuum. The PAW files are Si_GW, N_GW, H, Al_GW and Cl_GW. Each energy is the difference of two self-consistent total energies, with and without the hole (ΔSCF). The hole is spherical and has no spin, and the rest of the core is frozen. The runs have no spin. The electron leaves the slab. Our own classical correction turns the thin slab, with a hole in every cell, into a thick solid with one hole. It treats the hole as a charge in a layered dielectric (after Komsa and Pasquarello, Phys. Rev. Lett. 110, 095505, 2013), whose permittivity is the slab's own answer to a field in r²SCAN. With a hole the bands' fillings are held, with few or no empty bands, so VASP's warnings of too few bands and of their order are expected. The energy is minimised until a step gains under 3 meV, or for at most 16 steps (twice, if those still gain over 30), in PBEsol from the ground state's orbitals, and then in each other functional from the last one's. That aims at the state which grows out of the ground state, though where the hole pulls an empty level down, electrons can drift into it. Charges are Bader's, from critic2, and count the hole's own. They're only a rough guide to a shift, since a hole makes its atom's basin swell, and the border between two atoms of one element moves easily. So a species' gain of Bader electrons overstates what the hole draws from the slab, most of all where its atom is bonded to the surface. A bond here is a distance within about 0.4 Å of the sum of two covalent radii.", "scale": "The calculation gives only differences, so each functional is made to match one measured line of each element, which no shift depends on: Al 2p3/2 at 72.7 eV from the Fermi level in aluminium (as given by Preobrajenski et al., 2021), with HSE06 made to match r²SCAN on AlCl3 gas instead; Cl 2p3/2 at 207.39 eV in HCl gas (as given by Beach, 1985); Si 2p3/2 at 107.1 eV in SiH4 gas (our estimate from the 107.3 eV that Ozaki et al., 2016 give for Si 2p, which we take for the doublet's centre); N 1s at 405.52 eV in NH3 gas (as given by Jana and Herbert, 2023). ", "known_errors": "Our lab check was on OH, water and small molecules on oxides, half of them on TiO₂. r²SCAN missed 14 measured shifts between two lines of one element in one sample by 0.30 eV on average, or 11% of their mean size (HSE06 by 0.31 eV and PBEsol by 0.29 eV), and by 1.1 at most, and had the right sign in 14 of the 14 of 0.2 eV or more. It missed 4 distances between lines of unlike elements by 0.34 eV on average, or 0.16% (HSE06 by 0.26 eV and PBEsol by 0.53 eV), and by 0.5 at most. That met our own marks. It had no case like this one, with such a species on this sort of substrate, so these values' errors may be larger. The scale of Al is set in a metallic crystal, and carries over to other materials less well. On such scales r²SCAN's binding energies of gases were off from measurements by -0.1 to +0.1 eV for Sn, -1.2 to -0.3 eV for Ti, -1.1 to -0.3 eV for Cr, +0.3 to +0.4 eV for Fe and +0.2 to +0.9 eV for Co (at most 0.3%), and no other element was tested. A distance between such a line and another element's has that error too, and shifts between like compounds should be surer. On the molecules by which we chose the PAW files, r²SCAN's shifts differed on average from those of all-electron PySCF, whose whole core relaxes, by 0.15 eV for Al (6%; 6 molecules; 0.09 eV in the final-state part alone), 0.09 eV for Cl (3%; 7 molecules; 0.03 eV in the final-state part alone), 0.18 eV for Si (7%; 6 molecules; 0.11 eV in the final-state part alone) and 0.04 eV for N (1%; 8 molecules; 0.02 eV in the final-state part alone). In tests on a few insulators and semiconductors, a line moved by 0.03 eV on average and 0.16 at most with the holes twice as far apart, at the same coverage (21 holes, in PBEsol); by 0.03 eV on average and 0.10 at most with a thicker slab (9 holes, in PBEsol); by 0.01 eV on average and 0.08 at most with a finer k-mesh (15 holes, in PBEsol); by 0.03 eV on average and 0.13 at most with a cutoff of 600 eV and exact projectors (9 holes, in r²SCAN). Between our thin slabs of one compound, the distance of the substrate's own lines from each other varies by up to about 0.4 eV (0.7 in SrTiO₃). No shift of a surface species from a free molecule was checked against measurements, and such a one also has the error of the face's vacuum level. The lines are for this coverage, and include the field of the species in the other cells. In three PBEsol tests outside metals, a quarter of the coverage moved a line by 0.14 to 0.37 eV, or 14 to 27% of the species' change to the vacuum level. A line also depends on its structure: bonds 0.02 Å shorter moved one molecule's Hf 4f by 0.22 eV.", "substrate": {"about": "Its own lines are of a hole on one atom near the clean slab's middle, which is only 3 Å under its outermost atoms, moved by their initial-state shifts to the mean of that element's atoms there.", "binding_energy_eV": {"Si 2p3/2": {"r²SCAN": 106.81, "HSE06": 106.81, "PBEsol": 106.73}, "N 1s": {"r²SCAN": 402.64, "HSE06": 402.66, "PBEsol": 402.81}}, "standard_deviation_of_those_atoms'_levels_in_r²SCAN_eV": {"Si": 0.15, "N": 0.25}, "electronic_permittivity_in_the_slab's_middle_in_r²SCAN": 4.2, "change_of_the_vacuum_level_from_the_clean_face's_in_r²SCAN_eV": 0.0}, "lines": [{"line": "Al 2p3/2", "atom": "Al1", "which_is": "Al, bonded to 3 N of the surface", "atoms_like_it_with_itself": 1, "bond_lengths_ang": {"surface N": [1.91, 1.91, 1.91]}, "height_over_the_clean_face's_outermost_heavy_atom_ang": 0.0, "binding_energy_eV": {"r²SCAN": 80.71, "HSE06": 80.69, "PBEsol": 80.48}, "shifts": [{"from": "free AlCl3's Al bonded to 3 Cl", "eV": {"r²SCAN": -1.93, "HSE06": -1.95, "PBEsol": -1.93}, "initial-state_part_in_r²SCAN_eV": -0.27, "final-state_part_in_r²SCAN_eV": -1.66}], "in_r²SCAN": {"bader_charge_without_and_with_the_hole_e": [2.38, 2.47], "species'_gain_of_bader_electrons_with_the_hole": 0.68, "correction_for_the_hole's_images_already_included_eV": 1.88}}, {"line": "Cl 2p3/2", "atom": "Cl2", "which_is": "Cl, bonded to Si of the surface", "atoms_like_it_with_itself": 3, "bond_lengths_ang": {"surface Si": [2.08]}, "height_over_the_clean_face's_outermost_heavy_atom_ang": 1.6, "binding_energy_eV": {"r²SCAN": 205.11, "HSE06": 205.07, "PBEsol": 205.11}, "shifts": [{"from": "free AlCl3's Cl bonded to Al", "eV": {"r²SCAN": -1.32, "HSE06": -1.36, "PBEsol": -1.33}, "initial-state_part_in_r²SCAN_eV": 0.22, "final-state_part_in_r²SCAN_eV": -1.54}], "in_r²SCAN": {"bader_charge_without_and_with_the_hole_e": [-0.76, 0.0], "species'_gain_of_bader_electrons_with_the_hole": 0.24, "correction_for_the_hole's_images_already_included_eV": 2.03}}, {"line": "Si 2p3/2", "atom": "Si3", "which_is": "surface Si bonded to 3 N, and to Cl of the species", "atoms_like_it_with_itself": 3, "bond_lengths_ang": {"N": [1.7, 1.75, 1.76], "species Cl": [2.08]}, "height_over_the_clean_face's_outermost_heavy_atom_ang": -0.3, "binding_energy_eV": {"r²SCAN": 107.74, "HSE06": 107.78, "PBEsol": 107.61}, "shifts": [{"from": "the substrate's own line", "eV": {"r²SCAN": 0.93, "HSE06": 0.96, "PBEsol": 0.89}, "initial-state_part_in_r²SCAN_eV": 0.92, "final-state_part_in_r²SCAN_eV": 0.01}], "in_r²SCAN": {"bader_charge_without_and_with_the_hole_e": [3.02, 2.81], "correction_for_the_hole's_images_already_included_eV": 1.89}}, {"line": "N 1s", "atom": "N4", "which_is": "surface N bonded to 2 Si, and to Al of the species", "atoms_like_it_with_itself": 3, "bond_lengths_ang": {"Si": [1.7, 1.73], "species Al": [1.91]}, "height_over_the_clean_face's_outermost_heavy_atom_ang": -0.4, "binding_energy_eV": {"r²SCAN": 402.49, "HSE06": 402.52, "PBEsol": 402.67}, "shifts": [{"from": "the substrate's own line", "eV": {"r²SCAN": -0.15, "HSE06": -0.13, "PBEsol": -0.15}, "initial-state_part_in_r²SCAN_eV": -0.15, "final-state_part_in_r²SCAN_eV": 0.0}], "in_r²SCAN": {"bader_charge_without_and_with_the_hole_e": [-2.29, -1.71], "correction_for_the_hole's_images_already_included_eV": 1.87}}], "agreement_of_the_functionals": {"shifts_whose_sign_they_agree_on": 4, "shifts_whose_sign_they_disagree_on": 0, "their_mean_span": "0.04 eV, or 4% of the shifts' mean size"}, "clean_face's_top_atoms'_binding_energies_in_r²SCAN_eV": ["N bonded to 3 Si, 0.0 Å deep: 404.16", "Si bonded to 3 N, 0.5 Å deep: 107.24", "N bonded to 2 Si, 0.2 Å deep: 401.74", "Si bonded to 4 N, 1.6 Å deep: 106.64", "N bonded to 3 Si, 1.7 Å deep: 402.12", "N bonded to 3 Si, 1.7 Å deep: 402.98"], "structure": {"about": "In Å, with z along the outward normal. The atoms with lines are numbered, and the rest of the species and the slab's nearest atoms follow.", "cell_ang": [[13.158, 0.0, 0.0], [-6.579, 11.395, 0.0], [0.0, 0.0, 19.0]], "atoms": ["Al1 0.00 0.00 0.00", "Cl2 -2.19 1.06 1.60", "Si3 -2.71 0.23 -0.23", "N4 -1.57 -1.02 -0.36", "Cl 2.01 1.37 1.60", "Cl 0.18 -2.43 1.60", "Si -1.46 -2.17 -1.65", "N -2.35 1.10 -1.70", "N -4.43 -0.04 -0.04", "N -0.10 1.87 -0.36", "N 1.67 -0.85 -0.36", "Si 1.55 2.23 -0.23", "Si 1.16 -2.46 -0.23", "N 0.22 -2.59 -1.70", "N -1.93 -1.36 -3.14", "Si -5.25 1.43 -0.46", "Si -2.69 0.21 -3.15", "Si -1.15 2.35 -1.65", "N 2.18 3.86 -0.04", "N 2.25 -3.82 -0.04", "N -2.20 -3.74 -1.57", "N -4.43 2.78 -0.22", "Si -5.29 -1.46 -0.48", "Si 2.61 -0.18 -1.65", "N 2.13 1.49 -1.70", "N -0.20 -5.23 -0.22", "N 4.63 2.45 -0.22", "N -4.41 0.01 -3.14", "N -4.53 -2.33 -1.71"]}, "run_times": ["the ground state of a slab in VASP, in PBEsol and then r²SCAN and then HSE06, with its answer to a field (127 atoms): 770 s on 16 vCPUs (AMD EPYC).", "a core hole of a slab in VASP, in PBEsol and then r²SCAN and then HSE06, 4 runs (127 atoms): 510 to 853 s each on 16 vCPUs (AMD EPYC, Intel Xeon)."]}